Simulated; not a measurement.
{"formula": "BiMg2MnO6", "space_group": "R3", "property": "electronic permittivity and Born charges", "method": {"name": "HSE06 perturbation theory, with the ions held, on the structure from r²SCAN+U (U = 1.7 eV on Mn), in its magnetic order", "program": "dft", "known_error": "In our tests of HSE06 on 15 magnetic insulators, beside four in which it gave no value or didn't finish, the electronic permittivity was typically 6% from the measured one, and no crystal's mean error was much over 10%, except in two compounds of Eu, whose values were 20 and 51% too high."}, "notes": ["The indices and the reflectance, at normal incidence, hold well below the gap and above the vibrations, and the polarisability is by Clausius and Mossotti's relation. A single permittivity is a mean over directions, and the single index and the reflectance follow from the mean electronic permittivity. The principal indices are listed lowest first, and the birefringence is their spread.", "Tensors have x along a and y in the plane of a and b, and a Born tensor is that of the atom at its site's listed position, with a row for each direction of the field. An element's sites are numbered in the structure's order.", "The structure's stability wasn't tested in HSE06.", "The values leave out spin–orbit coupling.", "The remaining notes are on the crystal's structure and ground state.", "In our tests on oxides, the gap in r²SCAN with a U missed measured ones by 0.5 eV on average, and was about as often too wide as too narrow.", "r²SCAN+U can choose the wrong magnetic order, or give one to a crystal that really has none."], "caution": "Some of these results are doubtful; see the notes after them.", "structure": {"cell": {"a": 5.222, "c": 14.027}, "sites": [["Bi", "3a", 0, 0, 0], ["Mg", "3a", 0, 0, 0.21], ["Mg", "3a", 0, 0, 0.7215], ["Mn", "3a", 0, 0, 0.515], ["O", "9b", -0.0018, 0.6427, 0.7835], ["O", "9b", 0.0681, 0.3748, 0.2736]], "relaxed_in": "r²SCAN+U (U = 1.7 eV on Mn)", "starting_structure": "a calculated one from the Alexandria database"}, "values": {"electronic_permittivity": 6.72, "refractive_index": 2.59, "principal_refractive_indices": [2.57, 2.57, 2.634], "birefringence": 0.065, "reflectance_below_the_gap": 0.196, "electronic_polarisability_Å3_per_formula_unit": 17.3, "electronic_permittivity_tensor": [[6.6, 0, 0], [0, 6.6, 0], [0, 0, 6.94]], "born_charges_e": [{"site": "Bi", "mean": 5.47, "tensor": [[5.42, -1.27, 0], [1.27, 5.42, 0], [0, 0, 5.57]]}, {"site": "Mg1", "mean": 2.04, "tensor": [[2.17, -0.41, 0], [0.41, 2.17, 0], [0, 0, 1.77]]}, {"site": "Mg2", "mean": 2.13, "tensor": [[2.13, 0.35, 0], [-0.35, 2.13, 0], [0, 0, 2.12]]}, {"site": "Mn", "mean": 4.86, "tensor": [[4.67, 1.87, 0], [-1.87, 4.67, 0], [0, 0, 5.23]]}, {"site": "O1", "mean": -2.44, "tensor": [[-2.5, -0.83, 0.96], [-0.64, -2.32, 0.95], [0.95, 1.1, -2.49]]}, {"site": "O2", "mean": -2.39, "tensor": [[-2.42, -0.73, 1.05], [-0.55, -2.36, 0.72], [1.15, 0.65, -2.41]]}]}, "ground_state": {"method": "r²SCAN+U", "program": "dft", "energy_above_hull_meV_per_atom": 110, "magnetic_order": "ferromagnetic"}, "notes_on_the_results": {"notes": ["Where the gap without exact exchange is narrow or closed, as it is here, HSE06's electronic permittivity can be far off. In our test on PbS, as HSE06 relaxed it, it was 24% too low."]}, "run_times": {"this_property": ["HSE06 single point (10 atoms, 81 k-points, spin-polarised): 13 min on 16 vCPUs (AMD EPYC).", "HSE06 DFPT permittivity and Born charges with their ground state (10 atoms, 81 k-points, further k-points of its own for the field's response, spin-polarised): 2.0 min on 16 vCPUs (AMD EPYC).", "Together these used 4.1 vCPU-hours."]}}